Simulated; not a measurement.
{"series": "the reactions of one O vacancy (at O254, a vacancy of O) in a stack of orthorhombic Hf₀.₅Zr₀.₅O₂(100) on amorphous SiO₂, by the reagent", "what_changes": "the reagent", "about": "These values are gathered from the members' own records, and the series may have further members that aren't given here. A pair of members is compared in the methods that have both. The methods disagree on it if two put it in opposite orders, each by more than any stated margin, and it's otherwise too close to tell if one is within that margin. Signs are counted likewise. A percentage is null where the mean size is within the margin. Agreement between methods doesn't show that they're right.", "quantities": [{"quantity": "the barrier from the start, in eV", "methods_and_checks": [{"for": ["H that leaves"], "about": "Plane-wave PAW DFT, with waves that fade out about a cutoff of 510 eV and end at 561, the one k-point (¼, ¼, ¼) and 0.01 eV of Gaussian smearing. A learned potential proposed each route, and r²SCAN and HSE06 each relaxed its ends and its elastic band, unless a member's note says otherwise. The other hybrids are single points on HSE06's path, and the other functionals on r²SCAN's. Each member has its own lowest route, so the partner atoms can differ, as well as what the series changes. A route has a start and an end. Each is this route's own local minimum, with the reactants or the products side by side, and their lowest form can lie well under it. Against 10 measured activation energies of H₂'s reaction with dangling bonds and of the H's loss, with zero-point terms, HSE06 was 0.35 eV off on average (16% of their size). That missed our marks, but beat predicting no change between like cases. The others' mean misses were: HISS 0.36 eV (17%), r²SCAN 0.39 eV (18%). At the Si and Ge of a channel, its barriers counted from H₂ in the gas were on average 0.33 eV too low (21%), and its energies to free an H atom 0.48 eV too high (18%). Some of the measured barriers count from H₂ dissolved in the oxide, which could move that first error by 0.1 eV (6%) either way. Those are all in Si, SiGe, SiC or SiO₂, and no other material's, passivant's or step's energy was checked."}, {"for": ["HF", "H₂", "H₂O", "an H atom"], "about": "Plane-wave PAW DFT, with waves that fade out about a cutoff of 510 eV and end at 561, the one k-point (¼, ¼, ¼) and 0.01 eV of Gaussian smearing. A learned potential proposed each route, and r²SCAN and HSE06 each relaxed its ends and its elastic band, unless a member's note says otherwise. The other hybrids are single points on HSE06's path, and the other functionals on r²SCAN's. Each member has its own lowest route, so the partner atoms can differ, as well as what the series changes. A route has a start and an end. Each is this route's own local minimum, with the reactants or the products side by side, and their lowest form can lie well under it. A site alone was relaxed once from the clean stack's structure, with no search for lower forms. Against 10 measured activation energies of H₂'s reaction with dangling bonds and of the H's loss, with zero-point terms, HSE06 was 0.35 eV off on average (16% of their size). That missed our marks, but beat predicting no change between like cases. The others' mean misses were: HISS 0.36 eV (17%), r²SCAN 0.39 eV (18%). At the Si and Ge of a channel, its barriers counted from H₂ in the gas were on average 0.33 eV too low (21%), and its energies to free an H atom 0.48 eV too high (18%). Some of the measured barriers count from H₂ dissolved in the oxide, which could move that first error by 0.1 eV (6%) either way. Those are all in Si, SiGe, SiC or SiO₂, and no other material's, passivant's or step's energy was checked."}], "members": [{"member": "H that leaves", "note": "The step is Si–H–Si → Si–Si + H on a nearby anion, in a cell of charge +1.", "HSE06": 1.67, "HISS": 1.93, "r²SCAN": 1.54}, {"member": "HF", "note": "The step is Si–Si + HF → Si–F + H–Si. In HSE06 and r²SCAN the program warned that an end may lie above its minimum, which would make the barrier from it too low. In HSE06 and r²SCAN an atom over 5 Å away moves by over 0.4 Å between the ends, so the energies may include a change in the stack itself. In HSE06 the path dips at least 0.10 eV under its end on that side of the top, so the barrier from that dip is higher. In r²SCAN the path dips at least 0.06 eV under its end on that side of the top, so the barrier from that dip is higher. In r²SCAN another route's end, with the products placed otherwise, lies 0.12 eV under this one's, so the barrier from there is that much higher. The two paths differ in whether Hf48–O250 changes, so some of the functionals' spread may come from that.", "HSE06": 1.73, "HISS": 1.81, "r²SCAN": 1.64, "r²SCAN+rVV10": 1.67, "RPBE": 1.73}, {"member": "H₂", "note": "The step is Si–Si + H₂ → Si–H + H–Si. In HSE06 an atom over 5 Å away moves by over 0.4 Å between the ends, so the energies may include a change in the stack itself. In r²SCAN another route's end, with the products placed otherwise, lies 0.06 eV under this one's, so the barrier from there is that much higher.", "HSE06": 2.36, "HISS": 2.5, "r²SCAN": 2.34, "r²SCAN+rVV10": 2.35, "RPBE": 2.45}, {"member": "H₂O", "note": "The step is Si–Si + H₂O → Si–OH + H–Si. In r²SCAN the step between the relaxed ends differs from its name, as Si169–H264 also forms. The two paths differ in whether Si169–H264 changes, so some of the functionals' spread may come from that.", "HSE06": 2.22, "HISS": 2.31, "r²SCAN": 2.13, "r²SCAN+rVV10": 2.16, "RPBE": 2.22}, {"member": "an H atom", "note": "The step is Si–Si + a free H atom → Si• + H–Si, or a bridge of H. In HSE06 and r²SCAN the program warned that an end may lie above its minimum, which would make the barrier from it too low. In HSE06 and r²SCAN an atom over 5 Å away moves by over 0.4 Å between the ends, so the energies may include a change in the stack itself. In HSE06 the path dips at least 0.16 eV under its end on that side of the top, so the barrier from that dip is higher. In r²SCAN the path passes a well of at least 0.22 eV, so it is more than one step, and only one of its tops was climbed. In r²SCAN the path dips at least 0.21 eV under its end on that side of the top, so the barrier from that dip is higher.", "HSE06": 0.06, "HISS": 0.06, "LC-ωPBE": 0.06, "r²SCAN": 0.04, "r²SCAN+rVV10": 0.03, "RPBE": 0.09}], "agreement": {"margin": 0.05, "all methods": {"on_each_member's_sign": {"agree": 4, "disagree": 0, "too_close_to_tell": 1}, "on_each_pair's_order": {"agree": 9, "disagree": 1}}, "HISS against HSE06": {"on_each_member's_sign": {"agree": 5, "disagree": 0}, "on_each_pair's_order": {"agree": 9, "disagree": 1}, "mean_difference": 0.114, "mean_absolute_difference_as_percent_of_the_mean_size": 7.1, "mean_absolute_difference_in_changes_between_members_as_percent_of_their_mean_size": 11.3}, "r²SCAN against HSE06": {"on_each_member's_sign": {"agree": 4, "disagree": 0, "too_close_to_tell": 1}, "on_each_pair's_order": {"agree": 10, "disagree": 0}, "mean_difference": -0.07, "mean_absolute_difference_as_percent_of_the_mean_size": 4.4, "mean_absolute_difference_in_changes_between_members_as_percent_of_their_mean_size": 5.6}, "r²SCAN+rVV10 against HSE06": {"on_each_member's_sign": {"agree": 3, "disagree": 0, "too_close_to_tell": 1}, "on_each_pair's_order": {"agree": 6, "disagree": 0}, "mean_difference": -0.04, "mean_absolute_difference_as_percent_of_the_mean_size": 2.5, "mean_absolute_difference_in_changes_between_members_as_percent_of_their_mean_size": 2.4}, "RPBE against HSE06": {"on_each_member's_sign": {"agree": 4, "disagree": 0}, "on_each_pair's_order": {"agree": 6, "disagree": 0}, "mean_difference": 0.03, "mean_absolute_difference_as_percent_of_the_mean_size": 1.9, "mean_absolute_difference_in_changes_between_members_as_percent_of_their_mean_size": 4.1}}}, {"quantity": "the reverse barrier, in eV", "methods_and_checks": [{"for": ["H that leaves"], "about": "Plane-wave PAW DFT, with waves that fade out about a cutoff of 510 eV and end at 561, the one k-point (¼, ¼, ¼) and 0.01 eV of Gaussian smearing. A learned potential proposed each route, and r²SCAN and HSE06 each relaxed its ends and its elastic band, unless a member's note says otherwise. The other hybrids are single points on HSE06's path, and the other functionals on r²SCAN's. Each member has its own lowest route, so the partner atoms can differ, as well as what the series changes. A route has a start and an end. Each is this route's own local minimum, with the reactants or the products side by side, and their lowest form can lie well under it. Against 10 measured activation energies of H₂'s reaction with dangling bonds and of the H's loss, with zero-point terms, HSE06 was 0.35 eV off on average (16% of their size). That missed our marks, but beat predicting no change between like cases. The others' mean misses were: HISS 0.36 eV (17%), r²SCAN 0.39 eV (18%). At the Si and Ge of a channel, its barriers counted from H₂ in the gas were on average 0.33 eV too low (21%), and its energies to free an H atom 0.48 eV too high (18%). Some of the measured barriers count from H₂ dissolved in the oxide, which could move that first error by 0.1 eV (6%) either way. Those are all in Si, SiGe, SiC or SiO₂, and no other material's, passivant's or step's energy was checked."}, {"for": ["HF", "H₂", "H₂O", "an H atom"], "about": "Plane-wave PAW DFT, with waves that fade out about a cutoff of 510 eV and end at 561, the one k-point (¼, ¼, ¼) and 0.01 eV of Gaussian smearing. A learned potential proposed each route, and r²SCAN and HSE06 each relaxed its ends and its elastic band, unless a member's note says otherwise. The other hybrids are single points on HSE06's path, and the other functionals on r²SCAN's. Each member has its own lowest route, so the partner atoms can differ, as well as what the series changes. A route has a start and an end. Each is this route's own local minimum, with the reactants or the products side by side, and their lowest form can lie well under it. A site alone was relaxed once from the clean stack's structure, with no search for lower forms. Against 10 measured activation energies of H₂'s reaction with dangling bonds and of the H's loss, with zero-point terms, HSE06 was 0.35 eV off on average (16% of their size). That missed our marks, but beat predicting no change between like cases. The others' mean misses were: HISS 0.36 eV (17%), r²SCAN 0.39 eV (18%). At the Si and Ge of a channel, its barriers counted from H₂ in the gas were on average 0.33 eV too low (21%), and its energies to free an H atom 0.48 eV too high (18%). Some of the measured barriers count from H₂ dissolved in the oxide, which could move that first error by 0.1 eV (6%) either way. Those are all in Si, SiGe, SiC or SiO₂, and no other material's, passivant's or step's energy was checked."}], "members": [{"member": "H that leaves", "note": "The step is Si–H–Si → Si–Si + H on a nearby anion, in a cell of charge +1.", "HSE06": 3.54, "HISS": 3.82, "r²SCAN": 3.32}, {"member": "HF", "note": "The step is Si–Si + HF → Si–F + H–Si. In HSE06 and r²SCAN the program warned that an end may lie above its minimum, which would make the barrier from it too low. In HSE06 and r²SCAN an atom over 5 Å away moves by over 0.4 Å between the ends, so the energies may include a change in the stack itself. In HSE06 the path dips at least 0.10 eV under its end on that side of the top, so the barrier from that dip is higher. In r²SCAN the path dips at least 0.06 eV under its end on that side of the top, so the barrier from that dip is higher. In r²SCAN another route's end, with the products placed otherwise, lies 0.12 eV under this one's, so the barrier from there is that much higher. The two paths differ in whether Hf48–O250 changes, so some of the functionals' spread may come from that.", "HSE06": 1.82, "HISS": 2.05, "r²SCAN": 1.71, "r²SCAN+rVV10": 1.71, "RPBE": 1.19}, {"member": "H₂", "note": "The step is Si–Si + H₂ → Si–H + H–Si. In HSE06 an atom over 5 Å away moves by over 0.4 Å between the ends, so the energies may include a change in the stack itself. In r²SCAN another route's end, with the products placed otherwise, lies 0.06 eV under this one's, so the barrier from there is that much higher.", "HSE06": 2.09, "HISS": 2.31, "r²SCAN": 2.01, "r²SCAN+rVV10": 1.99, "RPBE": 1.82}, {"member": "H₂O", "note": "The step is Si–Si + H₂O → Si–OH + H–Si. In r²SCAN the step between the relaxed ends differs from its name, as Si169–H264 also forms. The two paths differ in whether Si169–H264 changes, so some of the functionals' spread may come from that.", "HSE06": 1.88, "HISS": 2.06, "r²SCAN": 1.81, "r²SCAN+rVV10": 1.79, "RPBE": 1.45}, {"member": "an H atom", "note": "The step is Si–Si + a free H atom → Si• + H–Si, or a bridge of H. In HSE06 and r²SCAN the program warned that an end may lie above its minimum, which would make the barrier from it too low. In HSE06 and r²SCAN an atom over 5 Å away moves by over 0.4 Å between the ends, so the energies may include a change in the stack itself. In HSE06 the path dips at least 0.16 eV under its end on that side of the top, so the barrier from that dip is higher. In r²SCAN the path passes a well of at least 0.22 eV, so it is more than one step, and only one of its tops was climbed. In r²SCAN the path dips at least 0.21 eV under its end on that side of the top, so the barrier from that dip is higher.", "HSE06": 0.49, "HISS": 0.51, "LC-ωPBE": 0.41, "r²SCAN": 0.48, "r²SCAN+rVV10": 0.45, "RPBE": 0.19}], "agreement": {"margin": 0.05, "all methods": {"on_each_member's_sign": {"agree": 5, "disagree": 0}, "on_each_pair's_order": {"agree": 9, "disagree": 0, "too_close_to_tell": 1}}, "HISS against HSE06": {"on_each_member's_sign": {"agree": 5, "disagree": 0}, "on_each_pair's_order": {"agree": 9, "disagree": 0, "too_close_to_tell": 1}, "mean_difference": 0.186, "mean_absolute_difference_as_percent_of_the_mean_size": 9.5, "mean_absolute_difference_in_changes_between_members_as_percent_of_their_mean_size": 8.9}, "r²SCAN against HSE06": {"on_each_member's_sign": {"agree": 5, "disagree": 0}, "on_each_pair's_order": {"agree": 10, "disagree": 0}, "mean_difference": -0.098, "mean_absolute_difference_as_percent_of_the_mean_size": 5.0, "mean_absolute_difference_in_changes_between_members_as_percent_of_their_mean_size": 7.2}, "r²SCAN+rVV10 against HSE06": {"on_each_member's_sign": {"agree": 4, "disagree": 0}, "on_each_pair's_order": {"agree": 6, "disagree": 0}, "mean_difference": -0.085, "mean_absolute_difference_as_percent_of_the_mean_size": 5.4, "mean_absolute_difference_in_changes_between_members_as_percent_of_their_mean_size": 4.5}, "RPBE against HSE06": {"on_each_member's_sign": {"agree": 4, "disagree": 0}, "on_each_pair's_order": {"agree": 6, "disagree": 0}, "mean_difference": -0.407, "mean_absolute_difference_as_percent_of_the_mean_size": 26.0, "mean_absolute_difference_in_changes_between_members_as_percent_of_their_mean_size": 24.9}}}, {"quantity": "the reaction energy, in eV", "methods_and_checks": [{"for": ["H that leaves"], "about": "Plane-wave PAW DFT, with waves that fade out about a cutoff of 510 eV and end at 561, the one k-point (¼, ¼, ¼) and 0.01 eV of Gaussian smearing. A learned potential proposed each route, and r²SCAN and HSE06 each relaxed its ends and its elastic band, unless a member's note says otherwise. The other hybrids are single points on HSE06's path, and the other functionals on r²SCAN's. Each member has its own lowest route, so the partner atoms can differ, as well as what the series changes. A route has a start and an end. Each is this route's own local minimum, with the reactants or the products side by side, and their lowest form can lie well under it. Against 10 measured activation energies of H₂'s reaction with dangling bonds and of the H's loss, with zero-point terms, HSE06 was 0.35 eV off on average (16% of their size). That missed our marks, but beat predicting no change between like cases. The others' mean misses were: HISS 0.36 eV (17%), r²SCAN 0.39 eV (18%). At the Si and Ge of a channel, its barriers counted from H₂ in the gas were on average 0.33 eV too low (21%), and its energies to free an H atom 0.48 eV too high (18%). Some of the measured barriers count from H₂ dissolved in the oxide, which could move that first error by 0.1 eV (6%) either way. Those are all in Si, SiGe, SiC or SiO₂, and no other material's, passivant's or step's energy was checked."}, {"for": ["HF", "H₂", "H₂O", "an H atom"], "about": "Plane-wave PAW DFT, with waves that fade out about a cutoff of 510 eV and end at 561, the one k-point (¼, ¼, ¼) and 0.01 eV of Gaussian smearing. A learned potential proposed each route, and r²SCAN and HSE06 each relaxed its ends and its elastic band, unless a member's note says otherwise. The other hybrids are single points on HSE06's path, and the other functionals on r²SCAN's. Each member has its own lowest route, so the partner atoms can differ, as well as what the series changes. A route has a start and an end. Each is this route's own local minimum, with the reactants or the products side by side, and their lowest form can lie well under it. A site alone was relaxed once from the clean stack's structure, with no search for lower forms. Against 10 measured activation energies of H₂'s reaction with dangling bonds and of the H's loss, with zero-point terms, HSE06 was 0.35 eV off on average (16% of their size). That missed our marks, but beat predicting no change between like cases. The others' mean misses were: HISS 0.36 eV (17%), r²SCAN 0.39 eV (18%). At the Si and Ge of a channel, its barriers counted from H₂ in the gas were on average 0.33 eV too low (21%), and its energies to free an H atom 0.48 eV too high (18%). Some of the measured barriers count from H₂ dissolved in the oxide, which could move that first error by 0.1 eV (6%) either way. Those are all in Si, SiGe, SiC or SiO₂, and no other material's, passivant's or step's energy was checked."}], "members": [{"member": "H that leaves", "note": "The step is Si–H–Si → Si–Si + H on a nearby anion, in a cell of charge +1.", "HSE06": -1.87, "HISS": -1.89, "r²SCAN": -1.77}, {"member": "HF", "note": "The step is Si–Si + HF → Si–F + H–Si. In HSE06 and r²SCAN the program warned that an end may lie above its minimum, which would make the barrier from it too low. In HSE06 and r²SCAN an atom over 5 Å away moves by over 0.4 Å between the ends, so the energies may include a change in the stack itself. In HSE06 the path dips at least 0.10 eV under its end on that side of the top, so the barrier from that dip is higher. In r²SCAN the path dips at least 0.06 eV under its end on that side of the top, so the barrier from that dip is higher. In r²SCAN another route's end, with the products placed otherwise, lies 0.12 eV under this one's, so the barrier from there is that much higher. The two paths differ in whether Hf48–O250 changes, so some of the functionals' spread may come from that.", "HSE06": -0.09, "HISS": -0.24, "r²SCAN": -0.08, "r²SCAN+rVV10": -0.04, "RPBE": 0.54}, {"member": "H₂", "note": "The step is Si–Si + H₂ → Si–H + H–Si. In HSE06 an atom over 5 Å away moves by over 0.4 Å between the ends, so the energies may include a change in the stack itself. In r²SCAN another route's end, with the products placed otherwise, lies 0.06 eV under this one's, so the barrier from there is that much higher.", "HSE06": 0.27, "HISS": 0.19, "r²SCAN": 0.33, "r²SCAN+rVV10": 0.36, "RPBE": 0.62}, {"member": "H₂O", "note": "The step is Si–Si + H₂O → Si–OH + H–Si. In r²SCAN the step between the relaxed ends differs from its name, as Si169–H264 also forms. The two paths differ in whether Si169–H264 changes, so some of the functionals' spread may come from that.", "HSE06": 0.34, "HISS": 0.25, "r²SCAN": 0.32, "r²SCAN+rVV10": 0.36, "RPBE": 0.77}, {"member": "an H atom", "note": "The step is Si–Si + a free H atom → Si• + H–Si, or a bridge of H. In HSE06 and r²SCAN the program warned that an end may lie above its minimum, which would make the barrier from it too low. In HSE06 and r²SCAN an atom over 5 Å away moves by over 0.4 Å between the ends, so the energies may include a change in the stack itself. In HSE06 the path dips at least 0.16 eV under its end on that side of the top, so the barrier from that dip is higher. In r²SCAN the path passes a well of at least 0.22 eV, so it is more than one step, and only one of its tops was climbed. In r²SCAN the path dips at least 0.21 eV under its end on that side of the top, so the barrier from that dip is higher.", "HSE06": -0.43, "HISS": -0.45, "LC-ωPBE": -0.35, "r²SCAN": -0.44, "r²SCAN+rVV10": -0.41, "RPBE": -0.1}], "agreement": {"margin": 0.05, "all methods": {"on_each_member's_sign": {"agree": 4, "disagree": 1}, "on_each_pair's_order": {"agree": 9, "disagree": 0, "too_close_to_tell": 1}}, "HISS against HSE06": {"on_each_member's_sign": {"agree": 5, "disagree": 0}, "on_each_pair's_order": {"agree": 10, "disagree": 0}, "mean_difference": -0.072, "mean_absolute_difference_as_percent_of_the_mean_size": 12.0, "mean_absolute_difference_in_changes_between_members_as_percent_of_their_mean_size": 6.4}, "r²SCAN against HSE06": {"on_each_member's_sign": {"agree": 5, "disagree": 0}, "on_each_pair's_order": {"agree": 9, "disagree": 0, "too_close_to_tell": 1}, "mean_difference": 0.028, "mean_absolute_difference_as_percent_of_the_mean_size": 6.7, "mean_absolute_difference_in_changes_between_members_as_percent_of_their_mean_size": 6.1}, "r²SCAN+rVV10 against HSE06": {"on_each_member's_sign": {"agree": 3, "disagree": 0, "too_close_to_tell": 1}, "on_each_pair's_order": {"agree": 5, "disagree": 0, "too_close_to_tell": 1}, "mean_difference": 0.045, "mean_absolute_difference_as_percent_of_the_mean_size": 15.9, "mean_absolute_difference_in_changes_between_members_as_percent_of_their_mean_size": 9.0}, "RPBE against HSE06": {"on_each_member's_sign": {"agree": 3, "disagree": 1}, "on_each_pair's_order": {"agree": 6, "disagree": 0}, "mean_difference": 0.435, "mean_absolute_difference_as_percent_of_the_mean_size": 154.0, "mean_absolute_difference_in_changes_between_members_as_percent_of_their_mean_size": 36.7}}}, {"quantity": "the top's height over the separated reactants, with the site neutral, any molecule in the gas and any carrier at the band edge of orthorhombic Hf₀.₅Zr₀.₅O₂, in eV", "methods_and_checks": ["Plane-wave PAW DFT, with waves that fade out about a cutoff of 510 eV and end at 561, the one k-point (¼, ¼, ¼) and 0.01 eV of Gaussian smearing. A learned potential proposed each route, and r²SCAN and HSE06 each relaxed its ends and its elastic band, unless a member's note says otherwise. The other hybrids are single points on HSE06's path, and the other functionals on r²SCAN's. Each member has its own lowest route, so the partner atoms can differ, as well as what the series changes. A route has a start and an end. Each is this route's own local minimum, with the reactants or the products side by side, and their lowest form can lie well under it. A site alone was relaxed once from the clean stack's structure, with no search for lower forms. Against 10 measured activation energies of H₂'s reaction with dangling bonds and of the H's loss, with zero-point terms, HSE06 was 0.35 eV off on average (16% of their size). That missed our marks, but beat predicting no change between like cases. The others' mean misses were: HISS 0.36 eV (17%), r²SCAN 0.39 eV (18%). At the Si and Ge of a channel, its barriers counted from H₂ in the gas were on average 0.33 eV too low (21%), and its energies to free an H atom 0.48 eV too high (18%). Some of the measured barriers count from H₂ dissolved in the oxide, which could move that first error by 0.1 eV (6%) either way. Those are all in Si, SiGe, SiC or SiO₂, and no other material's, passivant's or step's energy was checked."], "members": [{"member": "HF", "note": "The step is Si–Si + HF → Si–F + H–Si. In HSE06 and r²SCAN the program warned that an end may lie above its minimum, which would make the barrier from it too low. In HSE06 and r²SCAN an atom over 5 Å away moves by over 0.4 Å between the ends, so the energies may include a change in the stack itself. In HSE06 the path dips at least 0.10 eV under its end on that side of the top, so the barrier from that dip is higher. In r²SCAN the path dips at least 0.06 eV under its end on that side of the top, so the barrier from that dip is higher. In r²SCAN another route's end, with the products placed otherwise, lies 0.12 eV under this one's, so the barrier from there is that much higher. The two paths differ in whether Hf48–O250 changes, so some of the functionals' spread may come from that.", "HSE06": 1.5, "HISS": 1.51, "r²SCAN": 1.14, "r²SCAN+rVV10": 0.97, "RPBE": 1.85}, {"member": "H₂", "note": "The step is Si–Si + H₂ → Si–H + H–Si. In HSE06 an atom over 5 Å away moves by over 0.4 Å between the ends, so the energies may include a change in the stack itself. In r²SCAN another route's end, with the products placed otherwise, lies 0.06 eV under this one's, so the barrier from there is that much higher.", "HSE06": 2.6, "HISS": 2.68, "r²SCAN": 2.49, "r²SCAN+rVV10": 2.38, "RPBE": 2.96}, {"member": "H₂O", "note": "The step is Si–Si + H₂O → Si–OH + H–Si. In r²SCAN the step between the relaxed ends differs from its name, as Si169–H264 also forms. The two paths differ in whether Si169–H264 changes, so some of the functionals' spread may come from that.", "HSE06": 1.74, "HISS": 1.71, "r²SCAN": 1.38, "r²SCAN+rVV10": 1.14, "RPBE": 2.26}, {"member": "an H atom", "note": "The step is Si–Si + a free H atom → Si• + H–Si, or a bridge of H. In HSE06 and r²SCAN the program warned that an end may lie above its minimum, which would make the barrier from it too low. In HSE06 and r²SCAN an atom over 5 Å away moves by over 0.4 Å between the ends, so the energies may include a change in the stack itself. In HSE06 the path dips at least 0.16 eV under its end on that side of the top, so the barrier from that dip is higher. In r²SCAN the path passes a well of at least 0.22 eV, so it is more than one step, and only one of its tops was climbed. In r²SCAN the path dips at least 0.21 eV under its end on that side of the top, so the barrier from that dip is higher.", "HSE06": 0.14, "HISS": 0.13, "LC-ωPBE": 0.15, "r²SCAN": -0.01, "r²SCAN+rVV10": -0.1, "RPBE": 0.28}], "agreement": {"margin": 0.05, "all methods": {"on_each_member's_sign": {"agree": 3, "disagree": 1}, "on_each_pair's_order": {"agree": 6, "disagree": 0}}, "HISS against HSE06": {"on_each_member's_sign": {"agree": 4, "disagree": 0}, "on_each_pair's_order": {"agree": 6, "disagree": 0}, "mean_difference": 0.0125, "mean_absolute_difference_as_percent_of_the_mean_size": 2.2, "mean_absolute_difference_in_changes_between_members_as_percent_of_their_mean_size": 4.6}, "r²SCAN against HSE06": {"on_each_member's_sign": {"agree": 3, "disagree": 0, "too_close_to_tell": 1}, "on_each_pair's_order": {"agree": 6, "disagree": 0}, "mean_difference": -0.245, "mean_absolute_difference_as_percent_of_the_mean_size": 16.4, "mean_absolute_difference_in_changes_between_members_as_percent_of_their_mean_size": 12.6}, "r²SCAN+rVV10 against HSE06": {"on_each_member's_sign": {"agree": 3, "disagree": 1}, "on_each_pair's_order": {"agree": 6, "disagree": 0}, "mean_difference": -0.398, "mean_absolute_difference_as_percent_of_the_mean_size": 26.6, "mean_absolute_difference_in_changes_between_members_as_percent_of_their_mean_size": 18.8}, "RPBE against HSE06": {"on_each_member's_sign": {"agree": 4, "disagree": 0}, "on_each_pair's_order": {"agree": 6, "disagree": 0}, "mean_difference": 0.342, "mean_absolute_difference_as_percent_of_the_mean_size": 22.9, "mean_absolute_difference_in_changes_between_members_as_percent_of_their_mean_size": 15.1}}}]}